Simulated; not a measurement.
{"film": "amorphous In–Ga–Zn oxide (In:Ga:Zn = 1:2:1)", "defect": "one H in an oxygen vacancy", "method": "Plane-wave PAW DFT in VASP 6.6.1, with the potentials In_d, Ga_d_GW, Zn, O and H, at 450 eV, in a periodic amorphous cell of about 72 metal atoms, made self-consistent at the one k-point (¼, ¼, ¼). Each run begins with a rough one in PBEsol, which in a charged cell gives a BRMIX warning, as it starts from neutral atoms. Every run is a single point at a structure that r²SCAN relaxed in our DFT code, in a cell that a learned potential had quenched. A defect's structure is a minimum from a search about one site. It needn't be the lowest there, nor its charge the stable one. The cell has one defect for about 100 O, and a uniform background cancels any charge. Its O are matched to the perfect film's by the least movement, which also names any vacant site, and a distance from the defect is from the nearest of that site and its H. r²SCAN and LAK are meta-GGAs, and HSE06 is a screened hybrid. A quadrupole coupling, as NMR sees it, is C_Q = eQV_zz/h, where V_zz is the largest principal value in size of the electric field gradient at the nucleus, with the atoms at rest and no spin. η is that tensor's asymmetry, from 0 to 1, and near 1 the sign of C_Q means little. Q is 2.85783 for ²H, −25.58 for ¹⁷O, 772 for ¹¹⁵In, 107 for ⁷¹Ga and 122 for ⁶⁷Zn, in mb (Pyykkö, Mol. Phys. 116, 1328, 2018), the last good to 8%. The cores are frozen, so their polarisation is left out. The atoms described are any H, any hydroxyl's O, the nearest metal to any H on metal and, where electrons are trapped, the nearby metal or pair of metals whose spheres gain most s electrons in r²SCAN. Beside an H, those must also match the metals that hold the electrons in our DFT code. If that leaves no O or no metal, the most changed one is added, which is that within 4 Å whose 1s level the defect moves most, up or down. In, Ga and Zn count as bonded to O within 2.65, 2.35 and 2.5 Å, and to H within 2.45, 2.2 and 2.25, and H to O within 1.3.", "film's_making": "The film is modelled by 8 cubic, periodic and stoichiometric cells of 171 atoms, with no surface and no hydrogen of their own. A learned potential cooled each from a melt, at 10 K/ps from 1,900 to 700 K, at no pressure. r²SCAN relaxed the cells to zero pressure, though a cube keeps a shear stress of about 1 GPa, and aged them: it put a vacancy (neutral, and +2) or a proton at each O, or a hydride beside each metal atom, relaxed, undid that and relaxed again, and kept any form that was over 0.04 eV lower with no O–O or metal–metal bond. A wider search can still find lower ones. A sputtered or ALD film isn't made so, and its structure may differ.", "known_errors": "Against PySCF's r²SCAN with all electrons in 11 small molecules, the gradients at In, Ga and Zn were on average 10 to 12% too small with the usual potentials, and 2 to 4% with semicore ones, which free the next s and p shells. With either they were about 4% too small at O, and 3% too large at H. In four cells of amorphous InGaZnO₄, semicore potentials raised In's by 10%, Ga's by 9% and Zn's by 4%. No value here is corrected for that. In five defects' cells with the usual potentials, a cutoff of 600 eV or four k-points moved an element's in r²SCAN by under 1% on average. No larger cell was tried, and no second code has repeated a film.", "lab_check": "Against seven measured couplings of Zn, Ga and O in crystalline oxides and hydroxides, r²SCAN's median miss was 20%, which misses our bar of 15%, LAK's 20% and HSE06's 18%. r²SCAN's were 20 to 26% too small at three Ga, 43% at the one Zn, and up to 17% too large at three O. With semicore potentials, which we tried afterwards, its median miss was 18%. We found none at In or H, or in a film.", "series": "Quadrupole couplings: single H atoms in oxygen vacancies in amorphous In–Ga–Zn oxide (In:Ga:Zn = 1:2:1)", "cell": {"name": "cell 4, site 90", "atoms_with_no_defect": "In18 Ga36 Zn18 O99", "side_Å": 12.97, "film's_density_g/cm³": 5.66}, "charge": "−1", "hydrogen_is": "H on metal", "metals_about_the_vacant_site_in_the_perfect_film": "GaZn3", "atoms_within_4_Å_of_the_defect_or_described_below,_by_their_numbers_in_this_cell,_xyz_in_Å": "the vacant site: -0.44 -0.44 0.17; H 170: 0.00 0.00 0.00; Zn 67: 0.58 -0.32 1.56; Zn 61: -1.31 1.08 -0.25; Zn 59: -0.03 -2.32 -1.12; O 92: -1.68 -2.48 -0.33; O 74: -2.61 0.30 1.22; Ga 44: -2.99 -1.50 0.59; O 73: 0.44 -2.15 2.31; O 121: 2.45 -0.84 1.33; O 156: -0.19 1.00 2.73; O 144: -1.94 0.71 -2.06; O 72: -1.47 2.90 0.31; In 9: -0.35 0.27 -3.32; O 118: 0.93 -3.60 0.24; O 132: 1.17 -2.18 -2.45; O 88: 1.53 3.11 -0.44; In 3: -0.91 -3.65 1.53; O 142: -2.57 -2.47 2.14; O 166: -3.91 -0.68 -0.84; Ga 23: 2.22 -2.71 1.37; In 6: -2.12 0.72 3.30; In 5: 2.26 -0.52 -3.13; O 107: -1.71 -1.63 -3.32; O 99: 0.20 2.53 -3.03", "about_this_form": ["A wider search in r²SCAN has since found a lower form at this site and charge.", "Its H is bonded as at charge +1, and metals nearby trap the two further electrons. Except in Ga-rich films with no In, such forms nearly always lie over their site's form at +1 in HSE06, even with the Fermi level at the conduction edge."], "nuclei": [{"nucleus": "²H of atom 170", "is": "an H on metal", "neighbours_(and_how_many_O_each_metal_has)": "Zn at 1.69 Å (3 O), Zn at 1.71 Å (3 O); nearest O at 2.89 and 2.91 Å", "C_Q_MHz": {"r²SCAN": 0.053, "LAK": 0.054, "HSE06": 0.055}, "η": {"r²SCAN": 0.53, "LAK": 0.54, "HSE06": 0.53}}, {"nucleus": "¹⁷O of atom 92", "is": "the most changed O within 4 Å", "neighbours_(and_how_many_O_each_metal_has)": "Zn at 1.83 Å (3 O), Ga at 1.88 Å (5 O), Zn at 2.15 Å (5 O), In at 2.33 Å (6 O)", "from_the_defect_Å": 2.44, "in_the_perfect_film": "Ga at 1.92 Å (5 O), Zn at 1.92 Å (4 O), Zn at 1.95 Å (4 O), In at 2.41 Å (6 O)", "moved_from_there_Å": 0.34, "in_the_perfect_film_in_r²SCAN": {"C_Q_MHz": 2.02, "η": 0.64}, "C_Q_MHz": {"r²SCAN": -3.49, "LAK": -3.37, "HSE06": -3.56}, "η": {"r²SCAN": 0.62, "LAK": 0.64, "HSE06": 0.57}}, {"nucleus": "⁶⁷Zn of atom 67", "is": "the nearest metal to an H on metal", "neighbours": "O at 1.92, 1.96 and 1.99 Å; H at 1.69 Å; nearest metal Ga at 2.91 Å", "from_the_defect_Å": 1.69, "in_the_perfect_film": "O at 1.91, 1.94, 1.97 and 1.99 Å; nearest metal Ga at 2.85 Å", "moved_from_there_Å": 0.24, "in_the_perfect_film_in_r²SCAN": {"C_Q_MHz": 17.5, "η": 0.57}, "C_Q_MHz": {"r²SCAN": 18.7, "LAK": 19.0, "HSE06": 19.1}, "η": {"r²SCAN": 0.69, "LAK": 0.67, "HSE06": 0.71}}, {"nucleus": "¹¹⁵In of atom 5", "is": "a metal with a share of the trapped electrons", "neighbours": "O at 2.09, 2.10, 2.17 and 2.62 Å; nearest metal In at 2.73 Å", "from_the_defect_Å": 3.89, "in_the_perfect_film": "O at 2.05, 2.11, 2.11, 2.18 and 2.29 Å; nearest metal In at 3.27 Å", "moved_from_there_Å": 1.16, "s_electrons_gained_in_r²SCAN": 0.16, "in_the_perfect_film_in_r²SCAN": {"C_Q_MHz": 119, "η": 0.6}, "C_Q_MHz": {"r²SCAN": 339, "LAK": 337, "HSE06": 353}, "η": {"r²SCAN": 0.83, "LAK": 0.88, "HSE06": 0.83}}, {"nucleus": "¹¹⁵In of atom 9", "is": "a metal with a share of the trapped electrons", "neighbours": "O at 2.08, 2.17, 2.34 and 2.34 Å; nearest metal In at 2.73 Å", "from_the_defect_Å": 3.35, "in_the_perfect_film": "O at 2.06, 2.09, 2.13, 2.22, 2.32 and 2.61 Å; nearest metal Ga at 3.08 Å", "moved_from_there_Å": 0.25, "s_electrons_gained_in_r²SCAN": 0.14, "in_the_perfect_film_in_r²SCAN": {"C_Q_MHz": -206, "η": 0.74}, "C_Q_MHz": {"r²SCAN": -322, "LAK": -329, "HSE06": -343}, "η": {"r²SCAN": 0.46, "LAK": 0.47, "HSE06": 0.47}}], "other_atoms_within_4_Å": {"columns": "the atom (and its neighbours), its distance from the defect in Å, C_Q in MHz in the perfect film in r²SCAN, the same here in r²SCAN, LAK and HSE06, and η here in r²SCAN", "rows": ["Zn 61 (3 O and 1 H, was 4 O) 1.71 39.6 21.4 21.8 22.1 0.68", "Zn 59 (3 O, was 4 O) 2.32 -26.4 -50.8 -50.8 -53.6 0.87", "O 74 (InGa2Zn) 2.51 3.93 2.38 2.28 2.44 0.92", "Ga 44 (5 O) 2.79 11.9 -24.8 -24.8 -25.7 0.69", "O 73 (In2GaZn) 2.88 -2.00 -2.51 -2.39 2.57 0.97", "O 121 (Ga2Zn) 2.91 5.24 5.18 4.76 5.38 0.51", "O 156 (InGaZn) 2.92 5.02 5.41 4.98 5.64 0.17", "O 144 (InZn2) 2.92 4.28 3.88 3.70 3.97 0.47", "O 72 (GaZn2) 3.26 3.26 3.81 3.57 3.93 0.48", "O 118 (InGa2Zn) 3.45 1.13 -1.45 -1.32 -1.58 0.92", "O 132 (InZn2, was In2Zn) 3.48 5.81 5.68 5.44 5.90 0.61", "O 88 (Ga2Zn) 3.49 5.09 5.41 4.96 5.61 0.69", "In 3 (6 O) 3.52 133 140 138 147 0.35", "O 142 (InGa2) 3.54 6.71 5.81 5.51 6.00 0.34", "O 166 (InGa2) 3.62 5.89 5.39 5.17 5.52 0.34", "Ga 23 (5 O) 3.70 9.3 -9.0 -9.0 -9.3 0.93", "In 6 (5 O) 3.74 -104 -152 -150 -160 0.58", "O 107 (InGa2) 3.90 5.28 4.57 4.31 4.75 0.55", "O 99 (InGa2) 3.95 6.37 5.80 5.39 6.01 0.62"]}, "run_times": ["r²SCAN ground state, with core levels and field gradients, in VASP, 2 runs (171 atoms): 652 to 1,137 s each on 16 vCPUs (AMD EPYC).", "LAK ground state, with core levels and field gradients, in VASP (171 atoms): 512 s on 16 vCPUs (Intel Xeon).", "HSE06 ground state, with core levels and field gradients, in VASP (171 atoms): 3,186 s on 16 vCPUs (Intel Xeon)."]}